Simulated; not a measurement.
{"formula": "V2O3", "space_group": "R-3c", "property": "the elastic constants, and the bulk, shear and Young's moduli, in a hybrid", "method": {"name": "small strains in a hybrid, starting from the crystal as relaxed in r²SCANh", "program": "dft", "run_in": "r²SCANh", "as_run": ["The DFT code strained the relaxed crystal in r²SCANh. Its stresses aren't corrected for its coarse k-mesh, since r²SCAN may not hold this insulator's state."], "in_general": "The crystal is strained slightly along each independent direction, in the hybrid that relaxed it and its own magnetic order. Each cell's atoms are relaxed on a coarse k-mesh, and r²SCAN's change of stress on a fine one corrects for that, except in a magnetic or correlated insulator, or where a strain nearly closes r²SCAN's gap. The moduli are Hill's means at 0 K. The DFT code relaxes the crystal and each strained cell's atoms, and gives the stresses. Our own scripts combine them and fit the constants."}, "notes": ["The DFT code strained the relaxed crystal in r²SCANh. Its stresses aren't corrected for its coarse k-mesh, since r²SCAN may not hold this insulator's state."], "structure": {"cell": {"a": 5.007, "c": 13.86}, "sites": [["V", "12c", 0, 0, 0.1506], ["O", "18e", 0.3067, 0, 0.25]], "relaxed_in": "r²SCANh", "starting_structure": "a measured one from the Crystallography Open Database"}, "values": {"bulk_modulus_in_GPa": 227, "shear_modulus_in_GPa": 101, "Young's_modulus_in_GPa": 264}, "notes_on_the_results": {"notes": ["Elastic constants in GPa (atoms relaxed under strains of about 1%, x along a and y in the plane of a and b, averaged over magnetic domains): C₁₁ = 353, C₁₂ = 152, C₁₃ = 170, C₃₃ = 354, C₄₄ = 110, C₁₄ = −10.5.", "A polycrystal, by Hill's mean: bulk modulus 227 GPa, shear modulus 101 GPa, Young's modulus 264 GPa, Poisson's ratio 0.31."]}, "run_times": {"this_calculation": ["r²SCANh relaxation in a fixed cell for the elastic constants, 9 runs (20 atoms, 75 k-points, spin-polarised): from 9.6 min (3 steps) to 53 min (7 steps) on 16 vCPUs (AMD EPYC), summing to 3.7 h."]}}